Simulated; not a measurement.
{"step": "HCl* + O* → OH* + Cl*", "face": "Al₃Ti(110)", "about": "Part of a network of reactions for the thermal atomic layer deposition of Al3Ti on itself. The slab was cut from the crystal at rev-vdW-DF2's lattice (a = 3.833, c = 8.610 Å), and is 8.1 Å thick, with its lowest 57% of atoms held and Al outermost. In rev-vdW-DF2 it had the lowest surface energy of 23 endings of 9 low-index faces that aren't polar, each in its smallest cell, at chemical potentials midway between those of the film's equilibria with its two neighbouring solids. In rev-vdW-DF2's tests of this slab with Cl, CO and an adatom, a finer k-mesh than the energies' moved an energy of adsorption by up to 0.03 eV (1.9%), a wider cell (where the site was the same) by 0.007 eV (0.5%), and more held layers by 0.07 eV (4.5%), where the percentages are of those energies' mean size.", "method": "Plane-wave PAW DFT in our DFT code. rev-vdW-DF2 made the structures and vibrations, from starts that learned potentials proposed, and r²SCAN+rVV10, optB88-vdW and RPBE are single points on those structures. optB88-vdW is close kin to rev-vdW-DF2, so their agreement shows little, and RPBE has no dispersion, so it binds large fragments too weakly. A star marks what is adsorbed. Each fragment is alone in its cell on a clean face, where a film that grows is crowded and rough. Energies are electronic, with no zero-point energy unless they say so. The slab is Al66Ti18, with its lowest 48 atoms held, in a cell of 1.40 nm² by 25 Å, with a dipole correction. Its k-mesh is 2×2 shifted for structures and 3×3 shifted for energies, which are extrapolated from a Gaussian smearing of 0.2 eV. Each energy had a search for lower electronic states. rev-vdW-DF2's also tested for a magnet, and the other methods have spin only where it found one. Wavenumbers are with the slab held still, so by the reduced mass the stretch of a bond to one of its atoms is too low, by up to about half where that atom is much the lighter. Reactants and products are each at their lowest found, and apart, from runs that aren't among those timed here. Atoms count as bonded within 1.22 times the sum of their covalent radii plus 0.1 Å, and hollows of different stacking aren't told apart.", "search": "The learned potential PET-MAD began 18 scans and 40 guesses with the bonds half made, and refined the lowest, which it also tried at 24 other places. Another learned potential climbed from 32 copies of the lowest tops. DFT tried 3 of the lowest paths, and a lower one may exist. Moves between sites and conformers are taken to be faster than the step. One calculator jumped between all these structures, which is the likely cause of any warning on its trajectory's energy.", "known_errors": ["Against 15 barriers of small molecules on Ru, Rh, Ir and NiAl, derived from measurements (three are those of functionals that match molecular beams, one of them RPBE), the mean absolute error was 0.41 eV (46% of the mean size) in rev-vdW-DF2, 0.50 (55%) in r²SCAN+rVV10, 0.35 (39%) in optB88-vdW and 0.16 (18%) in RPBE. On average rev-vdW-DF2 put the 7 from the gas 0.56 eV (77%) too low, the 5 splittings on the surface 0.29 eV (31%) too low and the 3 recombinations 0.28 eV (22%) too high. In rev-vdW-DF2, 29 differences between them of over 0.2 eV (0.87 on average) were 58% off, and 86% had the right sign. So rev-vdW-DF2 missed our pass mark (0.2 eV and 25%, with differences under 50% off and 85% right in sign). RPBE met it. Trends between faces are barely tested. No measured case had a halogen, a precursor or a large ligand, or was on Mo or a silicide.", "A random 162 steps were searched again on PET-MAD alone, about three times as hard and from another seed. In rev-vdW-DF2 its top was over 0.1 eV lower (about 14% of a typical barrier) in 24, and that much higher in 11. Only 10 of the lower ones were converged saddles that lead to the products, and those were at most 0.5 eV lower.", "As a test of the program alone, VASP made r²SCAN+rVV10 single points on the same structures for 1099 steps of smaller fragments without spin. Its barriers differed from our DFT code's by a mean 0.004 eV (0.6% of their mean size), and by at most 0.03."], "outcome": "In DFT a rough band between a minimum of the reactants and one of the products showed no saddle above both, so the top is the highest minimum on it.", "top_above_the_reactants_eV": {"rev-vdW-DF2": -0.14, "r²SCAN+rVV10": -0.13, "optB88-vdW": -0.12, "RPBE": -0.03, "range": "0.11 eV, 105% of their mean size (0.02 eV without RPBE)"}, "reaction_energy_eV": {"rev-vdW-DF2": -0.6, "r²SCAN+rVV10": -0.71, "optB88-vdW": -0.55, "RPBE": -0.65, "range": "0.16 eV, 25% of their mean size (0.16 eV without RPBE)", "signs": "agree"}, "rates": {"about": "By transition-state theory, at kT/h over the highest in free energy of the top and the two sides, with no tunnelling, diffusion or count of equivalent paths. Where two fragments meet, a constant is per site, and is to be multiplied by both coverages. The adsorbate's atoms vibrate harmonically on a rigid slab, with imaginary modes and those under 50 cm⁻¹ raised to that, which understates the entropy of what is loosely bound.", "°C": [200, 300, 400], "forward": {"rev-vdW-DF2_zero_point_change_to_the_top_eV": 0.02, "rev-vdW-DF2_prefactor_over_the_top_at_300_°C_per_s": "1.7e+12", "log10_rate_constant_per_s": {"rev-vdW-DF2": [13.0, 13.1, 13.1], "r²SCAN+rVV10": [13.0, 13.1, 13.0], "optB88-vdW": [13.0, 13.1, 13.0], "RPBE": [12.3, 12.3, 12.3], "range": [0.7, 0.8, 0.8], "range_without_RPBE": [0.0, 0.0, 0.1]}}, "backward": {"rev-vdW-DF2_zero_point_change_to_the_top_eV": -0.09, "rev-vdW-DF2_prefactor_over_the_top_at_300_°C_per_s": "2.0e+13", "log10_rate_constant_per_s": {"rev-vdW-DF2": [8.8, 9.9, 10.6], "r²SCAN+rVV10": [7.6, 8.9, 9.7], "optB88-vdW": [9.3, 10.3, 10.8], "RPBE": [7.6, 8.6, 9.4], "range": [1.7, 1.7, 1.4], "range_without_RPBE": [1.7, 1.4, 1.1]}}}, "in_rev-vdW-DF2": {"apart": {"HCl*": "no bond to the slab", "O*": "O to 2 Al and 1 Ti", "Cl*": "Cl to 2 Al", "OH*": "O to 2 Al"}, "along_the_path": {"before": {"eV_against_the_top_on_the_structures_mesh": 0.0, "parting_Cl1–H2_Å": 1.38, "forming_H2–O3_Å": 1.54, "bonded": "O to 2 Al and 1 Ti"}, "top": {"eV_against_the_top_on_the_structures_mesh": 0.0, "parting_Cl1–H2_Å": 1.38, "forming_H2–O3_Å": 1.54, "bonded": "O to 2 Al and 1 Ti"}, "after": {"eV_against_the_top_on_the_structures_mesh": -0.52, "parting_Cl1–H2_Å": 2.35, "forming_H2–O3_Å": 0.99, "bonded": "Cl to 1 Al; O to 2 Al"}}, "at_the_top": {"bonds_to_the_slab_Å": {"O3–Al(s)": [1.81, 1.82], "O3–Ti(s)": [2.32]}, "own_bonds_Å": {"Cl1–H2": 1.38}, "bader_charge_e": -1.71, "bader_charges_e": {"Cl1": -0.5, "H2": 0.42, "O3": -1.63}, "work_function_eV": {"clean": 4.3, "with_it": 4.52}, "d_band_centre_of_the_bonded_atoms_when_clean_eV": 1.23, "largest_move_of_a_slab_atom_Å": 0.16, "wavenumbers_cm-1": "21 37 107 206 406 523 782 808 1699", "structure_Å": "Cl1 0.00 0.00 2.66; H2 0.50 0.93 1.77; O3 0.86 1.94 0.66; Ti(s) 0.89 0.61 -1.24; Al(s) 2.36 2.76 0.04; Al(s) -0.60 2.79 0.02"}}, "notes": ["Another path has a saddle in rev-vdW-DF2, at +0.34 eV from this top.", "In rev-vdW-DF2, r²SCAN+rVV10, optB88-vdW the top lies below the reactants or the products, so the barrier is only the rise to the higher of those."], "notes_on_the_results": {"doubts": ["The minimum just before the top, with the reactants side by side, lies 0.14 eV below them apart, so the barrier from there is that much higher."]}, "run_times": ["a search for a fragment's poses with the learned potential PET-MAD (86 atoms): 90 s on 16 vCPUs (AMD EPYC).", "a search for a step's saddles with the learned potential PET-MAD (87 atoms): 2,243 s on 16 vCPUs (Intel Xeon).", "rev-vdW-DF2 search for a saddle and its ends in our DFT code, with the learned potential PET-MAD choosing the steps, 2 runs (87 atoms): 124 to 900 s each on 16 vCPUs (AMD EPYC).", "rev-vdW-DF2 relaxation of a slab in our DFT code (84 atoms): 22 s on 16 vCPUs (AMD EPYC).", "rev-vdW-DF2 single point on a slab in our DFT code, with a search for lower electronic states, 3 runs (84 to 87 atoms): 16 to 228 s each on 16 vCPUs (AMD EPYC).", "r²SCAN+rVV10 single point on a slab in our DFT code, with a search for lower electronic states, 2 runs (84 to 87 atoms): 87 to 131 s each on 16 vCPUs (AMD EPYC, Intel Xeon).", "optB88-vdW single point on a slab in our DFT code, with a search for lower electronic states, 2 runs (84 to 87 atoms): 23 to 59 s each on 16 vCPUs (AMD EPYC, Intel Xeon).", "RPBE single point on a slab in our DFT code, with a search for lower electronic states, 2 runs (84 to 87 atoms): 21 to 69 s each on 16 vCPUs (AMD EPYC, Intel Xeon).", "searches for saddles and their ends with a learned potential, and not DFT (87 atoms): 7 s on one shared H100.", "rev-vdW-DF2 force constants of an adsorbate by finite differences in our DFT code (87 atoms): 403 s on 16 vCPUs (Intel Xeon)."]}